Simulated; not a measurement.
{"formula": "Tl4TeCl2", "space_group": "I-42d", "property": "Bader charges", "method": {"name": "r²SCAN+rVV10, with Bader's analysis of the density", "program": "our DFT code", "known_error": "In our tests on over 100 crystals, our DFT code's and VASP's mean charges of an element differed by 0.01 e in the median, and by about 0.3 e at most, in perchlorates, where our DFT code's match a calculation with all the electrons."}, "notes": ["A Bader charge is not an oxidation state: in a salt it's usually smaller, and in an alloy it also counts how the atoms share the space.", "Our own script averages the atoms' charges, and gives any maximum of the density on a bond between two like atoms of a non-metal or metalloid to those atoms.", "The values leave out spin–orbit coupling.", "The remaining notes are on the crystal's structure and ground state.", "Without spin–orbit coupling, the gap in r²SCAN+rVV10 of a halide of Tl or Pb is typically about 10% too narrow.", "With spin–orbit coupling a gap in r²SCAN+rVV10 is usually too narrow, so it needn't be nearer the real one than the gap without."], "structure": {"cell": {"a": 9.509, "c": 9.775}, "sites": [["Tl", "16e", 0.071, 0.1715, 0.31], ["Te", "4a", 0, 0, 0], ["Cl", "8d", 0.3438, 0.25, 0.125]], "relaxed_in": "r²SCAN+rVV10", "starting_structure": "a calculated one from the Alexandria database"}, "values": {"mean_charges_e": {"Tl": 0.56, "Te": -0.78, "Cl": -0.73}, "mean_basin_volumes_Å3": {"Tl": 30.5, "Te": 41.0, "Cl": 29.1}}, "ground_state": {"method": "r²SCAN+rVV10", "program": "our DFT code", "energy_above_hull_meV_per_atom": 26, "magnetic_order": "none"}, "run_times": {"this_property": ["Our DFT code, r²SCAN+rVV10 single point with Bader charges (14 atoms, 5×5×5 k-mesh): 43 s on 4 vCPUs (Intel Xeon)."]}}